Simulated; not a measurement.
{"formula": "Rb2AgBr3", "space_group": "Pnma", "property": "infrared spectrum", "method": {"name": "r²SCAN+rVV10, from the harmonic vibrations at Γ and the Born charges, with the response to a field in r²SCAN", "program": "dft", "known_error": "In our tests of r²SCAN on 200 measured infrared and Raman lines of 41 crystals, half of the frequencies were within 1.6% and nine in ten within 7%, soft ones worst, but no intensity was compared with a measurement."}, "notes": ["By symmetry, the optical modes are 12Ag + 6B1g + 12B2g + 6B3g, seen in Raman spectra alone; 11B1u + 5B2u + 11B3u, seen in infrared spectra alone; and 6Au, seen in neither.", "Only a few kinds of bond are examined in naming a mode's motion, so it may also stretch others.", "The lines are at their harmonic, transverse frequencies. Stability away from Γ wasn't calculated. Intensities are areas, averaged over directions and for a mole of the formula as it's written. A relative one has the largest as 100, and is null where symmetry forbids the line. Brackets give the direction of the field that is absorbed. Only the main shares of the kinetic energy are given.", "The remaining notes are on the crystal's structure and ground state.", "r²SCAN+rVV10 puts Cu's and Ag's filled d levels too high, so such a compound's gap is typically 1 to 2 eV too narrow, and can close."], "structure": {"cell": {"a": 9.474, "b": 4.627, "c": 18.512}, "sites": [["Rb", "4c", 0.073, 0.25, 0.2116], ["Rb", "4c", 0.248, 0.25, 0.9591], ["Ag", "4c", 0.1281, 0.25, 0.6348], ["Br", "4c", 0.0036, 0.25, 0.4009], ["Br", "4c", 0.1936, 0.25, 0.7767], ["Br", "4c", 0.3846, 0.25, 0.5722]], "relaxed_in": "r²SCAN+rVV10", "starting_structure": "a calculated one from the Materials Project"}, "values": {"infrared_active_lines": 27, "strongest_line_cm-1": 99, "its_intensity_km_per_mol": 59.3, "total_intensity_km_per_mol": 286, "highest_polar_longitudinal_frequency_cm-1": 150, "lines": [{"frequency_cm-1": 22, "symmetry": "Au", "relative_intensity": null, "raman_active": false, "kinetic_energy": "Br 38%, Ag 37%, Rb 25%"}, {"frequency_cm-1": 23, "symmetry": "Ag", "relative_intensity": null, "raman_active": true, "kinetic_energy": "Br 45%, Rb 40%"}, {"frequency_cm-1": 23, "symmetry": "B1u (∥ c)", "relative_intensity": 0, "raman_active": false, "kinetic_energy": "Br 42%, Ag 34%, Rb 24%"}, {"frequency_cm-1": 26, "symmetry": "B1g", "relative_intensity": null, "raman_active": true, "kinetic_energy": "Br 50%, Rb 30%, Ag 19%"}, {"frequency_cm-1": 32, "symmetry": "B3g", "relative_intensity": null, "raman_active": true, "kinetic_energy": "Ag 56%, Br 29%, Rb 15%"}, {"frequency_cm-1": 32, "symmetry": "B1g", "relative_intensity": null, "raman_active": true, "kinetic_energy": "Ag 38%, Br 35%, Rb 27%"}, {"frequency_cm-1": 35, "symmetry": "B2g", "relative_intensity": null, "raman_active": true, "kinetic_energy": "Ag 43%, Br 38%, Rb 19%"}, {"frequency_cm-1": 36, "symmetry": "B3u (∥ a)", "relative_intensity": 0, "raman_active": false, "kinetic_energy": "Br 41%, Rb 37%, Ag 22%"}, {"frequency_cm-1": 37, "symmetry": "B2g", "relative_intensity": null, "raman_active": true, "kinetic_energy": "Ag 48%, Br 39%"}, {"frequency_cm-1": 37, "symmetry": "Ag", "relative_intensity": null, "raman_active": true, "kinetic_energy": "Ag 56%, Br 32%"}, {"frequency_cm-1": 38, "symmetry": "B2u (∥ b)", "relative_intensity": 2, "raman_active": false, "kinetic_energy": "Br 43%, Ag 34%, Rb 23%"}, {"frequency_cm-1": 40, "symmetry": "Ag", "relative_intensity": null, "raman_active": true, "kinetic_energy": "Br 40%, Rb 36%, Ag 24%"}, {"frequency_cm-1": 43, "symmetry": "B3u (∥ a)", "relative_intensity": 0, "raman_active": false, "kinetic_energy": "Ag 53%, Br 35%"}, {"frequency_cm-1": 45, "symmetry": "Au", "relative_intensity": null, "raman_active": false, "kinetic_energy": "Br 40%, Ag 35%, Rb 25%"}, {"frequency_cm-1": 46, "symmetry": "B3g", "relative_intensity": null, "raman_active": true, "kinetic_energy": "Br 44%, Rb 40%, Ag 16%"}, {"frequency_cm-1": 47, "symmetry": "B2g", "relative_intensity": null, "raman_active": true, "kinetic_energy": "Rb 45%, Br 36%, Ag 19%"}, {"frequency_cm-1": 48, "symmetry": "B2u (∥ b)", "relative_intensity": 0, "raman_active": false, "kinetic_energy": "Br 47%, Rb 36%, Ag 17%"}, {"frequency_cm-1": 49, "symmetry": "Ag", "relative_intensity": null, "raman_active": true, "kinetic_energy": "Rb 48%, Br 37%, Ag 15%"}, {"frequency_cm-1": 51, "symmetry": "B1g", "relative_intensity": null, "raman_active": true, "kinetic_energy": "Br 44%, Rb 40%, Ag 16%"}, {"frequency_cm-1": 53, "symmetry": "B3u (∥ a)", "relative_intensity": 0, "raman_active": false, "kinetic_energy": "Br 48%, Rb 46%"}, {"frequency_cm-1": 54, "symmetry": "B1u (∥ c)", "relative_intensity": 2, "raman_active": false, "kinetic_energy": "Br 49%, Ag 26%, Rb 24%"}, {"frequency_cm-1": 56, "symmetry": "B1u (∥ c)", "relative_intensity": 2, "raman_active": false, "kinetic_energy": "Br 54%, Ag 34%"}, {"frequency_cm-1": 57, "symmetry": "B3u (∥ a)", "relative_intensity": 0, "raman_active": false, "kinetic_energy": "Br 67%, Rb 31%"}, {"frequency_cm-1": 62, "symmetry": "B2g", "relative_intensity": null, "raman_active": true, "kinetic_energy": "Br 82%, Rb 16%"}, {"frequency_cm-1": 66, "symmetry": "Ag", "relative_intensity": null, "raman_active": true, "kinetic_energy": "Br 61%, Rb 29%"}, {"frequency_cm-1": 69, "symmetry": "B3u (∥ a)", "relative_intensity": 0, "raman_active": false, "kinetic_energy": "Rb 72%, Ag 19%"}, {"frequency_cm-1": 69, "symmetry": "B3g", "relative_intensity": null, "raman_active": true, "kinetic_energy": "Br 96%"}, {"frequency_cm-1": 70, "symmetry": "Au", "relative_intensity": null, "raman_active": false, "kinetic_energy": "Br 100%"}, {"frequency_cm-1": 70, "symmetry": "B2g", "relative_intensity": null, "raman_active": true, "kinetic_energy": "Rb 76%, Ag 16%"}, {"frequency_cm-1": 73, "symmetry": "B1u (∥ c)", "relative_intensity": 21, "raman_active": false, "kinetic_energy": "Rb 60%, Br 28%"}, {"frequency_cm-1": 75, "symmetry": "B3g", "relative_intensity": null, "raman_active": true, "kinetic_energy": "Rb 91%"}, {"frequency_cm-1": 75, "symmetry": "Au", "relative_intensity": null, "raman_active": false, "kinetic_energy": "Rb 96%"}, {"frequency_cm-1": 78, "symmetry": "Ag", "relative_intensity": null, "raman_active": true, "kinetic_energy": "Rb 65%, Br 32%"}, {"frequency_cm-1": 81, "symmetry": "B2g", "relative_intensity": null, "raman_active": true, "kinetic_energy": "Rb 52%, Br 44%"}, {"frequency_cm-1": 81, "symmetry": "B1u (∥ c)", "relative_intensity": 2, "raman_active": false, "kinetic_energy": "Rb 82%"}, {"frequency_cm-1": 83, "symmetry": "B3u (∥ a)", "relative_intensity": 38, "raman_active": false, "kinetic_energy": "Rb 65%, Br 32%"}, {"frequency_cm-1": 84, "symmetry": "Ag", "relative_intensity": null, "raman_active": true, "kinetic_energy": "Rb 73%, Br 25%"}, {"frequency_cm-1": 85, "symmetry": "B1u (∥ c)", "relative_intensity": 0, "raman_active": false, "kinetic_energy": "Rb 80%, Br 19%"}, {"frequency_cm-1": 85, "symmetry": "B2u (∥ b)", "relative_intensity": 8, "raman_active": false, "kinetic_energy": "Br 50%, Rb 49%"}, {"frequency_cm-1": 86, "symmetry": "B1g", "relative_intensity": null, "raman_active": true, "kinetic_energy": "Br 54%, Rb 44%"}, {"frequency_cm-1": 88, "symmetry": "B2g", "relative_intensity": null, "raman_active": true, "kinetic_energy": "Rb 85%"}, {"frequency_cm-1": 90, "symmetry": "Au", "relative_intensity": null, "raman_active": false, "kinetic_energy": "Rb 53%, Br 47%"}, {"frequency_cm-1": 90, "symmetry": "B3g", "relative_intensity": null, "raman_active": true, "kinetic_energy": "Br 50%, Rb 48%"}, {"frequency_cm-1": 93, "symmetry": "B1u (∥ c)", "relative_intensity": 26, "raman_active": false, "kinetic_energy": "Br 76%, Rb 23%"}, {"frequency_cm-1": 98, "symmetry": "B2g", "relative_intensity": null, "raman_active": true, "kinetic_energy": "Br 57%, Rb 40%"}, {"frequency_cm-1": 98, "symmetry": "B1g", "relative_intensity": null, "raman_active": true, "kinetic_energy": "Rb 56%, Br 43%"}, {"frequency_cm-1": 99, "symmetry": "B2u (∥ b)", "relative_intensity": 100, "raman_active": false, "kinetic_energy": "Rb 57%, Br 43%"}, {"frequency_cm-1": 99, "symmetry": "Ag", "relative_intensity": null, "raman_active": true, "kinetic_energy": "Br 53%, Rb 37%"}, {"frequency_cm-1": 100, "symmetry": "B3u (∥ a)", "relative_intensity": 70, "raman_active": false, "kinetic_energy": "Br 53%, Rb 40%"}, {"frequency_cm-1": 102, "symmetry": "Ag", "relative_intensity": null, "raman_active": true, "kinetic_energy": "Br 59%, Rb 40%"}, {"frequency_cm-1": 103, "symmetry": "B1u (∥ c)", "relative_intensity": 61, "raman_active": false, "kinetic_energy": "Br 55%, Rb 43%"}, {"frequency_cm-1": 105, "symmetry": "B2g", "relative_intensity": null, "raman_active": true, "kinetic_energy": "Br 71%, Rb 24%"}, {"frequency_cm-1": 106, "symmetry": "B3u (∥ a)", "relative_intensity": 0, "raman_active": false, "kinetic_energy": "Br 74%"}, {"frequency_cm-1": 107, "symmetry": "Ag", "relative_intensity": null, "raman_active": true, "kinetic_energy": "Br 67%, Ag 18%, Rb 15%"}, {"frequency_cm-1": 107, "symmetry": "B2g", "relative_intensity": null, "raman_active": true, "kinetic_energy": "Br 63%, Rb 23%"}, {"frequency_cm-1": 108, "symmetry": "B1u (∥ c)", "relative_intensity": 1, "raman_active": false, "kinetic_energy": "Br 68%, Ag 18%"}, {"frequency_cm-1": 117, "symmetry": "B3u (∥ a)", "relative_intensity": 19, "raman_active": false, "kinetic_energy": "Br 49%, Rb 44%"}, {"frequency_cm-1": 127, "symmetry": "B3u (∥ a)", "relative_intensity": 14, "raman_active": false, "kinetic_energy": "Br 66%, Ag 32%", "motion": "stretches Ag–Br"}, {"frequency_cm-1": 130, "symmetry": "Au", "relative_intensity": null, "raman_active": false, "kinetic_energy": "Br 72%, Ag 27%", "motion": "stretches Ag–Br"}, {"frequency_cm-1": 130, "symmetry": "Ag", "relative_intensity": null, "raman_active": true, "kinetic_energy": "Br 71%, Ag 27%", "motion": "stretches Ag–Br"}, {"frequency_cm-1": 130, "symmetry": "B2u (∥ b)", "relative_intensity": 63, "raman_active": false, "kinetic_energy": "Br 72%, Ag 26%", "motion": "stretches Ag–Br"}, {"frequency_cm-1": 131, "symmetry": "B1u (∥ c)", "relative_intensity": 17, "raman_active": false, "kinetic_energy": "Br 73%, Ag 24%", "motion": "stretches Ag–Br"}, {"frequency_cm-1": 131, "symmetry": "B3g", "relative_intensity": null, "raman_active": true, "kinetic_energy": "Br 73%, Ag 25%", "motion": "stretches Ag–Br"}, {"frequency_cm-1": 132, "symmetry": "B1g", "relative_intensity": null, "raman_active": true, "kinetic_energy": "Br 73%, Ag 25%", "motion": "stretches Ag–Br"}, {"frequency_cm-1": 140, "symmetry": "B1u (∥ c)", "relative_intensity": 22, "raman_active": false, "kinetic_energy": "Br 78%, Ag 21%", "motion": "stretches Ag–Br"}, {"frequency_cm-1": 141, "symmetry": "B3u (∥ a)", "relative_intensity": 11, "raman_active": false, "kinetic_energy": "Br 80%", "motion": "stretches Ag–Br"}, {"frequency_cm-1": 141, "symmetry": "B2g", "relative_intensity": null, "raman_active": true, "kinetic_energy": "Br 77%, Ag 22%", "motion": "stretches Ag–Br"}, {"frequency_cm-1": 144, "symmetry": "Ag", "relative_intensity": null, "raman_active": true, "kinetic_energy": "Br 78%, Ag 19%", "motion": "stretches Ag–Br"}, {"frequency_cm-1": 149, "symmetry": "B2g", "relative_intensity": null, "raman_active": true, "kinetic_energy": "Br 70%, Ag 23%", "motion": "stretches Ag–Br"}]}, "ground_state": {"method": "r²SCAN+rVV10", "program": "dft", "energy_above_hull_meV_per_atom": 0, "magnetic_order": "none"}, "notes_on_the_results": {"notes": ["The Born charges, as means over directions and each element's atoms, are 1.20 for Rb, 1.09 for Ag and −1.16 for Br. A line's dipole needn't follow from the mean Born charges, since their principal values run from −1.61 to −0.88 for Br."]}, "run_times": {"this_property": ["r²SCAN+rVV10 finite-difference Γ-point phonons with their ground state (24 atoms, 12 k-points): 2.0 min on 16 vCPUs (AMD EPYC).", "r²SCAN DFPT permittivity and Born charges with their ground state (24 atoms, 12 k-points, further k-points of its own for the field's response): 34 s on 16 vCPUs (AMD EPYC).", "Together these used 41 vCPU-minutes."]}}